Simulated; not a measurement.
{"formula": "CaCuSF", "space_group": "P4/nmm", "property": "point defect", "of": {"defect": "Cu vacancy"}, "method": {"name": "DD-RSH-CAM supercell at one k-point, with the atoms held where r²SCAN left them after a search in PBEsol, and corrected for its size", "program": "VASP 6.6.1, with our DFT code for the band gap and the permittivities, and pydefect 0.10.1 for the correction"}, "notes": ["Charges from +1 to −1 were calculated, in a supercell of 64 atoms whose images lie 10.7 Å apart. There, at one mean-value k-point, away from Γ, VASP relaxed seven defect structures with PBEsol, and then, with r²SCAN, the best at each charge that the defect held. A relaxation stops, often at its first step in the second functional, once it is predicted to gain under 4 meV more in the first or 8 meV in the second, and that gain is counted. One that runs out of steps may have up to 50 meV left. The size correction (after Kumagai and Oba) uses a static permittivity of 12.2 to 14.8 by axis.", "A shallow level's depth isn't the hybrid's own, since the model takes its mass and permittivity from the study in r²SCAN.", "The remaining notes are on the crystal's structure and ground state.", "r²SCAN puts Cu's and Ag's filled d levels too high, so such a compound's gap is typically 0.6 to 1.1 eV too narrow, and can close."], "caution": "Some of these results are doubtful; see the notes after them.", "values": {"host_band_gap_eV": 3.82, "stable_charges": [0, -1], "transition_levels": [{"charges": "0/-1", "above_valence_band_eV": 0.11, "below_conduction_band_eV": 3.71, "kind": "shallow acceptor"}]}, "structure": {"origin_choice": 2, "cell": {"a": 3.784, "c": 8.382}, "sites": [["Ca", "2c", 0.25, 0.25, 0.3402], ["Cu", "2a", 0.75, 0.25, 0], ["S", "2c", 0.25, 0.25, 0.8247], ["F", "2b", 0.75, 0.25, 0.5]], "relaxed_in": "r²SCAN", "starting_structure": "a calculated one, made by putting other elements into a structure from the Materials Project or the Crystallography Open Database and relaxing it with the learned potential PET-OMat"}, "ground_state": {"method": "r²SCAN", "program": "our DFT code", "energy_above_hull_meV_per_atom": 3, "magnetic_order": "none"}, "notes_on_the_results": {"notes": ["VASP then ran DD-RSH-CAM on two of the defect's structures and on the perfect cell, with the atoms held. Those are the states that were stable in r²SCAN or might become so, and the hybrid hasn't tested any other charge. The valence-band top is the perfect cell's highest level, moved by r²SCAN's step from its k-point to the true top, and the gap of 3.8 eV is DD-RSH-CAM's by our DFT code. DD-RSH-CAM's share of exact exchange falls from 100% at short range to 20% at long range, which is the inverse of the crystal's electronic permittivity, and is half way between at 0.3 Å. In our tests DD-RSH-CAM gives Cu₂O its measured gap, but makes those of CuCl, CuBr and CuI 0.5 to 0.8 eV too wide.", "As the Fermi level rises through the gap, the defect's charge goes from 0 to −1. (0/−1) is shallow: no deeper state of its hole was found, and a hydrogen-like model with a calculated band mass of 1.6 free-electron masses binds it by roughly 0.11 eV. No positive state was found to be stable in the gap.", "Counting from the valence-band top, the study from r²SCAN's energies, in HSE06's gap of 2.9 eV, has (0/−1) shallow, about 0.11 eV from the valence-band top by a hydrogen-like model.", "At a charge of −1, its 4 nearest S (at first 2.40 Å away) move about 0.05 Å outwards, and its 4 nearest Cu (at first 2.68 Å away) move about 0.1 Å inwards.", "In DD-RSH-CAM some of the charge is in a band at a charge of 0, so that state is left out.", "These further numbers aren't settled. A state at a charge of 0 isn't counted, since some of the charge is in a band. If it is counted, then by DD-RSH-CAM's own states, at 0 and −1, (0/−1) lies 0.54 eV above the valence-band top. The energy of so spread a hole depends on the cell. At its one k-point, the perfect crystal's highest filled level lies 0.09 eV below the valence-band top, and the hole gains up to 0.35 eV by exchange with itself."], "on_the_method": {"known_error": "This sort of defect wasn't checked systematically, but donors' levels deeper than 0.1 eV were 0.4 eV from measured ones on average, and anion vacancies' 0.2 eV."}}, "run_times": {"this_property": ["Our DFT code, r²SCAN DFPT permittivity and Born charges with their ground state (8 atoms, 128 k-points, further k-points of its own for the field's response): 44 s on 4 vCPUs (AMD EPYC).", "Our DFT code, RPA@r²SCAN dielectric matrix at one q-point with its ground state (8 atoms, 4 k-points, 1,077 empty bands, 150 eV screening cutoff): 12 s on 16 vCPUs (AMD EPYC).", "Our DFT code, DD-RSH-CAM single point (8 atoms, 72 k-points): 24 s on 16 vCPUs (AMD EPYC).", "Our DFT code, r²SCAN single point (8 atoms, 72 k-points): 7 s on 4 vCPUs (AMD EPYC).", "Our DFT code, HSE06 single point (8 atoms, 72 k-points): 14 s on 16 vCPUs (AMD EPYC).", "Our DFT code, r²SCAN single point with band energies (8 atoms, 144 k-points, bands at 4 k-points): 9 s on 4 vCPUs (AMD EPYC).", "Our DFT code, r²SCAN DFPT Γ-point phonons, permittivity and Born charges with their ground state (8 atoms, 128 k-points, further k-points of its own for the field's response): 27 s on 16 vCPUs (AMD EPYC).", "pydefect, finite-size charge corrections, 8 runs: 1 to 3 s each on 4 vCPUs (AMD EPYC), summing to 12 s.", "Its runs, timed or not, include those on the perfect crystal, and the semilocal search for the defect's structures."]}}